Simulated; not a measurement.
{"formula": "MgHgCd2Se4", "space_group": "I-42m", "property": "point defect", "of": {"defect": "Cd on Mg's site"}, "method": {"name": "HSE06 supercell at one k-point, with the atoms held where r²SCAN+rVV10 left them after a search in PBEsol, and corrected for its size", "program": "VASP 6.6.1, with our DFT code for the band gap and the permittivities, and pydefect 0.10.1 for the correction", "known_error": "This sort of defect wasn't checked systematically, but donors' levels deeper than 0.1 eV were 0.3 eV from measured ones on average, and anion vacancies' 0.5 eV."}, "notes": ["Charges from +2 to −2 were calculated, in a supercell of 48 atoms whose images lie 11.3 Å apart. There, at one k-point, VASP relaxed 14 defect structures with PBEsol, and then, with r²SCAN+rVV10, the best at each charge that the defect held. A relaxation stops, often at its first step in the second functional, once it is predicted to gain under 4 meV more in the first or 8 meV in the second, and that gain is counted. One that runs out of steps may have up to 50 meV left. The size correction (after Kumagai and Oba) uses a static permittivity of 10.7 to 11.7 by axis.", "An electron that might trap itself beside it wasn't sought. This Cd has no valence electron left to give once the defect's charge is 0, so at +2 the further holes are on the host's atoms, some of which may have formed a new bond. Only the nearest neighbours are listed, so longer bonds may be left out.", "The remaining notes are on the crystal's structure and ground state.", "Without spin–orbit coupling, a narrow gap in r²SCAN+rVV10 of a compound of Sb, Te, Hg or Tl can be too wide as well as too narrow.", "With spin–orbit coupling a gap in r²SCAN+rVV10 is usually too narrow, so it needn't be nearer the real one than the gap without."], "caution": "Some of these results are doubtful; see the notes after them.", "structure": {"cell": {"a": 6.058, "c": 12.169}, "sites": [["Mg", "2a", 0, 0, 0], ["Hg", "2b", 0, 0, 0.5], ["Cd", "4d", 0, 0.5, 0.25], ["Se", "8i", 0.2423, 0.2423, 0.1232]], "relaxed_in": "r²SCAN+rVV10", "starting_structure": "a calculated one from the Alexandria database"}, "values": {"host_band_gap_eV": 1.61, "stable_charges": [2, 0], "transition_levels": [{"charges": "+2/0", "above_valence_band_eV": 0.0, "below_conduction_band_eV": 1.6}]}, "ground_state": {"method": "r²SCAN+rVV10", "program": "our DFT code", "energy_above_hull_meV_per_atom": 18, "magnetic_order": "none"}, "notes_on_the_results": {"notes": ["VASP then ran HSE06 on three of the defect's structures and on the perfect cell, with the atoms held. Those are the states that were stable in r²SCAN or might become so, and the hybrid hasn't tested any other charge. The valence-band top is the perfect cell's highest level, moved by r²SCAN's step from its k-point to the true top, and the gap of 1.6 eV is HSE06's by our DFT code. These values leave out spin–orbit coupling, which narrows the ground state's gap by 0.10 eV.", "As the Fermi level rises through the gap, the defect's charge goes from +2 to 0. (+2/0) lies 0.00 eV above the valence-band top and 1.60 eV below the conduction-band bottom. It takes more than one electron at once (negative U), and there the charge +1 lies 0.21 eV higher. No negative state was found to be stable in the gap.", "Counting from the valence-band top, the study from r²SCAN+rVV10's energies, in the same gap, has no level in the gap.", "At a charge of 0, it has 4 Se at 2.64 Å, where Mg had 4 Se at 2.56 Å. At a charge of +2, it has 4 Se at 2.54 to 2.78 Å, where Mg had 4 Se at 2.56 Å, and lies 0.6 Å off the site, and 2 Se atoms have moved 0.9 Å off their sites.", "So near the valence-band top, and at so high a charge, (+2/0) may not lie in the gap at all, given the error of the correction for the cell's size.", "The level (+2/0) lies so near the valence-band top that the charge +2 may not be stable."]}, "run_times": {"this_property": ["Our DFT code, r²SCAN single point, 2 runs (8 atoms): 10 s (75 k-points) and 16 s (200 k-points) on 4 vCPUs (Intel Xeon).", "Our DFT code, r²SCAN single point with band energies, 3 runs (8 atoms, 75 k-points): from 11 s (bands at 3 k-points) to 28 s (bands at 49 k-points) on 4 vCPUs (Intel Xeon), summing to 54 s.", "Our DFT code, HSE06 single point (8 atoms, 75 k-points): 32 s on 16 vCPUs (Intel Xeon).", "Our DFT code, r²SCAN DFPT Γ-point phonons, permittivity and Born charges with their ground state (8 atoms, 5×5×5 k-mesh, 10×10×10 k-mesh for the field's response in a reduced basis): 21 min on 16 vCPUs (Intel Xeon).", "pydefect, finite-size charge corrections, 18 runs: 2 to 3 s each on 4 vCPUs (AMD EPYC), summing to 39 s.", "Its runs, timed or not, include those on the perfect crystal, and the semilocal search for the defect's structures."]}}